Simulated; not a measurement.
{"material": "Ni(001) on PbO(001) (litharge structure)", "family": "metal films on oxides and halides", "design": {"metal": "Ni(001)", "substrate": "PbO(001)"}, "interface": "Ni(001) on PbO(001) (litharge structure)", "metal_structure": "fcc", "model": "A clean film on a clean face, at 0 K. It is strained to a common cell with at least six of its atoms to a layer, and never to a smaller one or a multiple of that, even where the two lattices match, so it usually meets the face at many different sites. The work of adhesion is the work to part them, or twice the metal's surface energy if that is less. The contact angle follows from it by the Young–Dupré equation.", "method": "r²SCAN+rVV10 with PAW at 450 eV, in the DFT code. The learned potential PET-MAD searched for the face's reconstruction and the film's placing, and DFT relaxed the lowest that it found, with the ceramic's lower half held and the film's outer layers rigid. There is no dipole correction. Each material's crystal and surface energy, and an insulator's band edges, were calculated once beforehand, and aren't among this design's timed runs.", "check_against_measurements": {"summary": "The work of adhesion was compared with published wetting, mostly read at second hand (Harding 1970, Ogino 1973, Li 1992, Gladkikh 2015, and others). Nearly all is of liquid drops, whose works were divided by 0.78, the median ratio of the liquids' measured tensions to the calculated surface energies. On 46 pairs, changes were 0.73 J/m² off, against 0.84 for predicting none, but changes of substrate alone were no better than predicting none, and Fe, Co and Ni on silica came out about 1 J/m² too low. So the least change is supported only for a change of metal. A single contact angle, fitted to all pairs, does better, at 0.60. Pairs that reacted in the laboratory were left out, though some are allowed here, such as Ti on MgO. The angle was not scored, and the height and the barrier are unchecked. Three pairs that were found later, on Y₂O₃ and BaTiO₃, were missed by 0.4 to 0.6 J/m², and leave those figures nearly as they are. Only 16 of the listed crystals were compared, so the rest are unchecked, as are films of Sb, Bi and compounds.", "properties": {"work of adhesion": {"bar": "missed, with an error in a change of 0.73 J/m² where at most 0.45 was allowed, and 73% of signs right where 80% were needed", "least_change_taken_as_resolved": "0.8 J/m²"}}, "failed": {"a work of adhesion's change between two substrates": "an error in a change of 0.68 J/m², against a bar of 0.45 and 0.60 for predicting no change"}}, "warnings": ["A barrier below about 1 eV may be no barrier at all, since r²SCAN's Fermi level stops near its own conduction edge, which lies up to 0.8 eV below HSE06's.", "The pair was screened for reactions by a potential with no spin, which can miss this metal's.", "There is no spin–orbit coupling, which weakens the bonds of metallic bismuth, and lowers the conduction edge of a compound of lead or bismuth."], "work_of_adhesion_J_per_m2": 1.09, "work_to_part_J_per_m2": 1.09, "work_to_part_before_sides_relax_J_per_m2": 1.11, "work_to_part_by_PET_MAD_J_per_m2": 0.83, "given_back_as_sides_relax_J_per_m2": {"film": 0.01, "ceramic": 0.02}, "contact_angle_degrees": 129, "metal_surface_energy_J_per_m2": 2.91, "ceramic_surface_energy_mean_of_both_faces_J_per_m2": 0.19, "first_layer_above_highest_ceramic_atom_angstrom": 2.31, "first_layer_to_nearest_ceramic_atom": {"Ni–Pb": {"least_angstrom": 2.5, "mean_angstrom": 2.86, "film_atoms": 13, "film_atoms_near_the_least": 7, "near_means_within_angstrom": 0.35}, "Ni–O": {"least_angstrom": 3.49, "mean_angstrom": 3.76, "film_atoms": 13, "film_atoms_near_the_least": 8, "near_means_within_angstrom": 0.35}}, "in_the_top_angstrom_of_a_cell_of_the_bare_face": "1 Pb", "area_angstrom2": 79.2, "film_principal_strains": [0.0067, 0.0067], "angle_as_laid_between_film_shortest_in_plane_bond_and_face_shortest_repeat_degrees": 29.7, "k_mesh": [3, 3, 1], "electron_barrier_with_HSE06_edges_eV": 0.74, "ceramic_HSE06_gap_on_its_mesh_eV": 1.89, "barrier_range_over_the_middle_atoms_eV": 0.15, "barrier_definition": "The bulk's HSE06 conduction edge, lined up on the electrostatic potential at the slab's middle atoms, less the slab's r²SCAN+rVV10 Fermi level. The range is the span of those atoms' line-ups. That span is between single sites of a thin, relaxed slab, and isn't the mean's error. In 173 test designs the innermost atoms alone moved the mean by at most about 0.25 eV.", "bulk_HSE06_and_r2SCAN_edges_seconds_on_16_CPUs": 52, "crystals": ["PbO is indexed in P4/nmm, with a = 3.979 Å, c = 5.008 Å, as DFT relaxed it. It started from the Crystallography Open Database's entry 9012701, which PET-MAD relaxed first."], "structure_relaxed_by_PET_MAD": {"cell_angstrom": [[3.979, 7.958, 0.0], [-7.958, 3.979, 0.0], [0.0, 0.0, 26.224]], "elements": ["Pb", "Pb", "Pb", "Pb", "Pb", "O", "O", "O", "O", "O", "O", "O", "O", "O", "O", "Pb", "Pb", "Pb", "Pb", "Pb", "Pb", "Pb", "Pb", "Pb", "Pb", "O", "O", "O", "O", "O", "O", "O", "O", "O", "O", "Pb", "Pb", "Pb", "Pb", "Pb", "Ni", "Ni", "Ni", "Ni", "Ni", "Ni", "Ni", "Ni", "Ni", "Ni", "Ni", "Ni", "Ni", "Ni", "Ni", "Ni", "Ni", "Ni", "Ni", "Ni", "Ni", "Ni", "Ni", "Ni", "Ni", "Ni", "Ni", "Ni", "Ni", "Ni", "Ni", "Ni", "Ni", "Ni", "Ni", "Ni", "Ni", "Ni", "Ni", "Ni", "Ni", "Ni", "Ni", "Ni", "Ni", "Ni", "Ni", "Ni", "Ni", "Ni", "Ni", "Ni"], "positions_angstrom": [[-3.98, 5.969, 5.5], [-3.98, 9.948, 5.5], [-0.001, 1.99, 5.5], [-0.001, 5.969, 5.5], [-3.98, 1.99, 5.5], [-3.981, 3.981, 6.695], [-3.981, 7.96, 6.695], [-0.002, 0.002, 6.695], [-0.002, 3.981, 6.695], [-0.002, 7.96, 6.695], [-1.992, 5.97, 6.697], [-1.992, 9.948, 6.697], [-5.97, 5.97, 6.697], [1.987, 5.97, 6.697], [-1.992, 1.991, 6.697], [-1.99, 3.979, 7.889], [-1.99, 7.958, 7.889], [-5.968, 3.979, 7.889], [1.989, 3.979, 7.889], [1.989, 7.958, 7.889], [-3.963, 5.959, 10.889], [-4.025, 9.961, 10.898], [-0.013, 1.942, 10.911], [0.01, 5.997, 10.893], [-3.931, 2.009, 10.904], [-3.948, 3.983, 12.098], [-3.999, 7.962, 12.064], [-0.013, -0.023, 12.136], [-0.008, 3.97, 12.053], [0.02, 7.989, 12.104], [-1.971, 5.991, 12.077], [-1.988, 9.961, 12.036], [-5.972, 5.943, 12.072], [1.96, 5.97, 12.12], [-1.969, 1.982, 12.152], [-1.937, 3.999, 13.281], [-1.999, 8.01, 13.226], [-5.952, 3.954, 13.27], [-6.003, 7.918, 13.247], [1.97, 7.959, 13.332], [1.933, 15.405, 15.644], [-1.118, 10.829, 15.588], [-3.247, 9.615, 15.603], [-0.204, 14.218, 15.625], [-2.343, 13.015, 15.599], [-4.471, 11.758, 15.584], [-6.632, 10.53, 15.588], [-1.386, 16.372, 15.634], [-3.558, 15.145, 15.572], [-5.711, 13.912, 15.569], [0.1, 8.697, 15.586], [-4.792, 17.27, 15.587], [0.99, 12.083, 15.611], [-0.346, 7.013, 17.274], [0.563, 10.381, 17.262], [-1.569, 9.169, 17.28], [1.484, 13.748, 17.288], [-0.659, 12.526, 17.28], [-2.809, 11.305, 17.272], [-4.939, 10.086, 17.274], [0.258, 15.899, 17.296], [-1.891, 14.666, 17.283], [-4.029, 13.455, 17.255], [-6.168, 12.229, 17.27], [-3.114, 16.82, 17.272], [-5.243, 15.583, 17.268], [1.943, 15.436, 18.991], [-1.118, 10.845, 18.991], [-3.261, 9.621, 18.991], [-0.2, 14.212, 18.991], [-2.342, 12.988, 18.991], [-4.485, 11.764, 18.991], [-6.627, 10.539, 18.991], [-1.424, 16.355, 18.991], [-3.567, 15.13, 18.991], [-5.709, 13.906, 18.991], [0.106, 8.703, 18.991], [-4.791, 17.273, 18.991], [1.024, 12.07, 18.991], [-0.353, 7.019, 20.724], [0.565, 10.386, 20.724], [-1.577, 9.162, 20.724], [1.484, 13.753, 20.724], [-0.659, 12.529, 20.724], [-2.801, 11.304, 20.724], [-4.944, 10.08, 20.724], [0.259, 15.895, 20.724], [-1.883, 14.671, 20.724], [-4.026, 13.447, 20.724], [-6.168, 12.223, 20.724], [-3.108, 16.814, 20.724], [-5.25, 15.589, 20.724]]}, "structure_relaxed_by_DFT": {"cell_angstrom": [[3.979, 7.958, 0.0], [-7.958, 3.979, 0.0], [0.0, 0.0, 26.224]], "elements": ["Pb", "Pb", "Pb", "Pb", "Pb", "O", "O", "O", "O", "O", "O", "O", "O", "O", "O", "Pb", "Pb", "Pb", "Pb", "Pb", "Pb", "Pb", "Pb", "Pb", "Pb", "O", "O", "O", "O", "O", "O", "O", "O", "O", "O", "Pb", "Pb", "Pb", "Pb", "Pb", "Ni", "Ni", "Ni", "Ni", "Ni", "Ni", "Ni", "Ni", "Ni", "Ni", "Ni", "Ni", "Ni", "Ni", "Ni", "Ni", "Ni", "Ni", "Ni", "Ni", "Ni", "Ni", "Ni", "Ni", "Ni", "Ni", "Ni", "Ni", "Ni", "Ni", "Ni", "Ni", "Ni", "Ni", "Ni", "Ni", "Ni", "Ni", "Ni", "Ni", "Ni", "Ni", "Ni", "Ni", "Ni", "Ni", "Ni", "Ni", "Ni", "Ni", "Ni", "Ni"], "positions_angstrom": [[-3.98, 5.969, 5.5], [-3.98, 9.948, 5.5], [-0.001, 1.99, 5.5], [-0.001, 5.969, 5.5], [-3.98, 1.99, 5.5], [-3.981, 3.981, 6.695], [-3.981, 7.96, 6.695], [-0.002, 0.002, 6.695], [-0.002, 3.981, 6.695], [-0.002, 7.96, 6.695], [-1.992, 5.97, 6.697], [-1.992, 9.948, 6.697], [-5.97, 5.97, 6.697], [1.987, 5.97, 6.697], [-1.992, 1.991, 6.697], [-1.99, 3.979, 7.889], [-1.99, 7.958, 7.889], [-5.968, 3.979, 7.889], [1.989, 3.979, 7.889], [1.989, 7.958, 7.889], [-3.976, 5.95, 10.788], [-4.001, 9.971, 10.819], [-0.016, 1.956, 10.853], [0.022, 5.982, 10.814], [-3.94, 1.993, 10.84], [-3.965, 3.982, 12.005], [-3.983, 7.955, 11.953], [0.003, -0.014, 12.066], [-0.004, 3.975, 12.017], [0.021, 7.965, 12.031], [-1.979, 5.972, 11.961], [-1.982, 9.949, 11.995], [-5.966, 5.958, 12.001], [1.984, 5.97, 12.025], [-1.977, 1.981, 12.092], [-1.96, 4.007, 13.214], [-2.002, 7.965, 13.146], [-5.946, 3.962, 13.209], [-5.968, 7.936, 13.174], [1.978, 7.949, 13.279], [1.943, 15.437, 15.6], [-1.119, 10.84, 15.577], [-3.266, 9.625, 15.601], [-0.194, 14.216, 15.609], [-2.34, 13.003, 15.581], [-4.479, 11.766, 15.571], [-6.636, 10.539, 15.576], [-1.412, 16.362, 15.595], [-3.566, 15.131, 15.582], [-5.704, 13.91, 15.571], [0.11, 8.712, 15.583], [-4.789, 17.276, 15.585], [1.012, 12.076, 15.585], [-0.352, 7.02, 17.263], [0.562, 10.389, 17.258], [-1.572, 9.176, 17.265], [1.486, 13.763, 17.268], [-0.647, 12.532, 17.264], [-2.811, 11.304, 17.26], [-4.944, 10.079, 17.263], [0.256, 15.9, 17.272], [-1.883, 14.663, 17.266], [-4.022, 13.452, 17.256], [-6.17, 12.23, 17.26], [-3.112, 16.826, 17.261], [-5.24, 15.588, 17.26], [1.944, 15.44, 19.011], [-1.117, 10.848, 19.011], [-3.26, 9.624, 19.011], [-0.199, 14.215, 19.011], [-2.341, 12.991, 19.011], [-4.484, 11.767, 19.011], [-6.626, 10.542, 19.011], [-1.423, 16.358, 19.011], [-3.566, 15.133, 19.011], [-5.708, 13.909, 19.011], [0.107, 8.706, 19.011], [-4.79, 17.276, 19.011], [1.025, 12.073, 19.011], [-0.352, 7.023, 20.744], [0.566, 10.389, 20.744], [-1.576, 9.165, 20.744], [1.484, 13.756, 20.744], [-0.658, 12.532, 20.744], [-2.8, 11.308, 20.744], [-4.943, 10.083, 20.744], [0.26, 15.899, 20.744], [-1.882, 14.674, 20.744], [-4.025, 13.45, 20.744], [-6.167, 12.226, 20.744], [-3.106, 16.817, 20.744], [-5.249, 15.592, 20.744]]}, "notes_on_the_results": {"warnings": ["The ceramic's top, from which the height is taken, is at its highest Pb, and 0.35 Å above the bare face's. Of the atoms in its outer 1 Å, 5 of 5 Pb have risen by 0.22 to 0.35 Å and 10 of 10 O have risen by 0.22 to 0.36 Å.", "The ceramic itself would cleave for less than the work of adhesion, at 0.38 J/m²."]}, "run_times": ["search of a film's placings with PET-MAD (92 atoms): 46 s on 16 vCPUs (AMD EPYC).", "r²SCAN+rVV10 relaxation of a slab, 5 runs (40 to 92 atoms): 28 to 308 s each on 16 vCPUs (AMD EPYC, Intel Xeon).", "r²SCAN+rVV10 levels of a slab (92 atoms): 144 s on 16 vCPUs (AMD EPYC)."]}